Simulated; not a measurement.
{"formula": "Mg8RhAg2", "space_group": "Immm", "property": "relaxed structure and formation energy", "method": {"name": "r²SCAN", "program": "dft", "known_error": "On alloys and other crystals with few anions or none in our tests, it missed measured formation enthalpies by 0.05 eV per atom and volumes by 1.5% on average. Its competing phases and elements may have used any of our builds. Put on one zero, their energies agreed within 0.13 meV per atom in nine of ten, but about one magnetic run in fifty ended in another state."}, "notes": ["A learned potential took the relaxation's first steps, and DFT finished it. No distortion of lower symmetry was looked for, except any that an order of spins or orbitals brings, so the crystal may be unstable against one.", "The hull is built from a list of measured and predicted phases of these elements, in the same method. Most of those were relaxed by a learned potential and then loosely by DFT, which in a few left the potential's cell as it was.", "In our tests the cohesive energies of 22 transition metals missed by 0.4 eV per atom on average, and a compound carries its elements' errors in proportion.", "The states at the Fermi level are averaged over about 0.1 eV.", "A label such as Mg1 counts that element's sites, in the structure's order.", "The formation energy is relative to hcp Mg, fcc Rh and fcc Ag.", "Our list of phases has no other structure of this formula, so none was compared."], "structure": {"cell": {"a": 4.542, "b": 7.569, "c": 12.281}, "sites": [["Mg", "4g", 0, 0.3053, 0], ["Mg", "4i", 0, 0, 0.1366], ["Mg", "8l", 0, 0.2235, 0.3495], ["Rh", "2b", 0, 0.5, 0.5], ["Ag", "4j", 0.5, 0, 0.3014]], "relaxed_in": "r²SCAN", "before_relaxation": {"source": "a calculated one from the Alexandria database", "space_group": "Immm", "cell": {"a": 4.586, "b": 7.545, "c": 12.427}, "sites": [["Mg", "4g", 0, 0.3041, 0], ["Mg", "4i", 0, 0, 0.138], ["Mg", "8l", 0, 0.2218, 0.3511], ["Rh", "2b", 0, 0.5, 0.5], ["Ag", "4j", 0.5, 0, 0.3014]]}}, "values": {"formation_energy_eV_per_atom": -0.189, "energy_above_hull_meV_per_atom": 36, "cohesive_energy_eV_per_atom": 2.45, "band_gap_eV": 0.0, "states_at_fermi_level_per_eV_per_atom": 0.3, "unenhanced_sommerfeld_coefficient_mJ_per_K2_per_mol_of_atoms": 0.7, "density_g_per_cm3": 4.04, "volume_Å3_per_atom": 19.19, "magnetic_order": "none", "dimensions_of_bonding": 3, "is_polar": false, "nearest_neighbours_Å": {"Mg–Rh": 2.79, "Mg–Ag": 2.8}, "neighbours": {"Mg1": "2 Ag at 2.85 Å, 7 Mg (2 at 2.86, 4 at 2.94 and 1 at 2.95 Å) and 2 Rh at 3.24 Å", "Mg2": "2 Rh at 2.82 Å, 8 Mg (2 at 2.86, 4 at 3.09 and 2 at 3.11 Å) and 2 Ag at 3.04 Å", "Mg3": "1 Rh at 2.79 Å, 3 Ag (1 at 2.80 and 2 at 2.89 Å) and 8 Mg at 2.94 to 3.38 Å", "Rh": "12 Mg (4 at 2.79, 4 at 2.82 and 4 at 3.24 Å)", "Ag": "10 Mg at 2.80 to 3.04 Å"}, "shortest_distances_of_other_pairs_Å": {"Rh–Ag": 3.7}, "lowest_mixture_of_other_formulas": [{"formula": "Mg44Rh7", "space_group": "F-43m", "share_of_atoms": 0.618, "formation_energy_eV_per_atom": -0.228, "structure_is_from": "the Materials Project"}, {"formula": "MgAg", "space_group": "Pm-3m", "share_of_atoms": 0.364, "formation_energy_eV_per_atom": -0.211, "structure_is_from": "the Materials Project"}, {"formula": "Mg2Rh", "space_group": "I4/mmm", "share_of_atoms": 0.018, "formation_energy_eV_per_atom": -0.429, "structure_is_from": "the Materials Project"}], "energy_above_that_mixture_meV_per_atom": 36}, "notes_on_the_results": {"notes": ["No lower state came from starting with parallel or opposed spins."]}, "run_times": {"relaxation_and_ground_state": ["The learned potential PET-MAD, first guess at the structure, which DFT may not use (11 atoms): 13 s on 4 vCPUs (AMD EPYC).", "r²SCAN single point, 5 runs (11 atoms): from 12 s (192 k-points, light settings) to 21 s (192 k-points, spin-polarised, light settings) on 4 vCPUs (AMD EPYC), summing to 85 s.", "r²SCAN single point, 4 runs: from 10 s (11 atoms, 540 k-points) to 26 s (22 atoms, 96 k-points, spin-polarised, light settings) on 16 vCPUs (AMD EPYC), summing to 75 s.", "r²SCAN relaxation, 2 runs (11 atoms): 10 s (189 k-points, 5 steps) and 14 s (540 k-points, 4 steps) on 16 vCPUs (AMD EPYC).", "r²SCAN single point with band energies (11 atoms, 288 k-points, bands at 193 k-points): 14 s on 16 vCPUs (AMD EPYC).", "Together these used 37 vCPU-minutes."]}}